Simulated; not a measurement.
{"title": "Ta dissolved in Os", "series": ["Guests in Os, on the host's site", "Ta in elemental metals, on the host's site"], "method": "Plane-wave PAW DFT in our DFT code, in a neutral periodic cell of the ideal crystal, of fixed size, at 0 K, with no zero-point energy or spin–orbit coupling. The learned potential PET-OMat-S 1.0 proposed starting structures, and gives none of the values. r²SCAN relaxed them with quicker settings: a 3×3×2 k-mesh, a smearing of 0.2 eV, coarser grids, larger cores for a host's late metals, and plane waves that fade out around 390 eV. r²SCAN's energies are single points at those structures, on a 6×6×5 mesh (interpolated from a coarser one) with that cutoff at 570 eV and a search for lower electronic and magnetic states, and are extrapolated from a smearing of 0.1 eV to none. PBEsol, RPBE and optB86b-vdW gave single points on the coarse mesh, with spin only where r²SCAN has moments and with those structures stretched to each one's own lattice, and take r²SCAN's correction for the mesh. Tantalum has 13 valence electrons.", "definitions": "A solution energy is that of putting one guest atom in the crystal, and is positive where that costs energy. The guest comes from body-centred cubic Ta. A removed host atom joins the host. A relaxation volume is by how much the defect would swell the crystal at a fixed shape (which the bulk modulus also assumes), from the cell's pressure. The strain energy is roughly what that swelling would take off the solution energy, and hasn't been taken off. A route's highest saddle includes the making of any vacancy, and so is its activation energy in equilibrium, along its easiest direction. Routes and sites that aren't listed aren't compared, and may be lower.", "known_errors": "These solution energies haven't been checked against measurements. In metals, solutes' activation energies by vacancies were on average 6% off the measured ones, and their differences 74%. That misses our mark for the differences. In tests, a final mesh 1.6 times as dense moved 9 solution energies by 0.03 eV on average (0.9% of their size, and 0.06 eV at most). Cells of twice the size moved 15 solution energies by 0.05 eV on average (1.4% of their size, and 0.19 eV at most). VASP in our DFT code's place moved 9 solution energies by 0.01 eV on average (0.3% of their size, and 0.03 eV at most).", "host": {"name": "Os", "structure": "hexagonal close-packed", "space_group": "P6_3/mmc (194)", "r²SCAN lattice constants, Å": [2.738, 2.738, 4.318], "r²SCAN bulk modulus, GPa": 427, "supercell": "96 sites, at least 10.95 Å from their images"}, "sites": {"on the Os site": {"solution energy, eV": {"r²SCAN": -0.77, "PBEsol": -0.66, "RPBE": -0.69, "optB86b-vdW": -0.74}, "agreement": "r²SCAN, PBEsol, RPBE and optB86b-vdW put it from -0.77 to -0.66 eV, a spread of 14% of r²SCAN's value.", "in r²SCAN": {"guest's nearest atoms' distances, Å": {"Os": [2.7, 2.7, 2.7, 2.7, 2.7, 2.7, 2.77, 2.77, 2.77, 2.77, 2.77, 2.77]}, "guest's Bader charge, e": 1.54, "guest's Bader volume, Å³": 11.1, "guest's moment, μB": 0.0, "relaxation volume, Å³": 3.4, "those distances in the perfect crystal, Å": {"Os": [2.68, 2.68, 2.68, 2.68, 2.68, 2.68, 2.74, 2.74, 2.74, 2.74, 2.74, 2.74]}, "guest's distance from the site, Å": 0.0, "largest move of a host atom, Å": 0.03, "strain energy of the fixed cell, eV": 0.01, "atoms around the guest (x y z from it, Å)": "Os 1.39 -0.80 -2.18; Os -1.39 -0.80 -2.18; Os -1.39 -0.80 2.18; Os 0.00 1.60 -2.18; Os 0.00 1.60 2.18; Os 1.39 -0.80 2.18; Os 1.38 -2.40 0.00; Os -1.38 -2.40 0.00; Os 2.77 0.01 0.00; Os -2.77 0.01 0.00; Os -1.39 2.39 0.00; Os 1.39 2.39 0.00"}}}, "compared": {"each route's highest saddle over the guest on its lowest site, eV": {"by vacancies": {"r²SCAN": 6.32, "PBEsol": 6.56, "RPBE": 5.91, "optB86b-vdW": 6.25}}}, "run_times": ["r²SCAN relaxation of the perfect supercell, in our DFT code (96 atoms): 90 s on 16 vCPUs (AMD EPYC).", "r²SCAN single points at the full cutoff, on the fine mesh with a search for lower electronic states, and on the coarse mesh, in our DFT code (96 atoms): 1,762 s on 16 vCPUs (AMD EPYC).", "single points in PBEsol, RPBE, optB86b-vdW, in our DFT code (96 atoms): 238 s on 8 vCPUs (AMD EPYC).", "relaxations of a reference crystal or molecule in each functional, in our DFT code, 4 runs (1 to 2 atoms): 12 to 24 s each on 8 vCPUs (AMD EPYC).", "a search for single sites' forms with the learned potential PET-OMat-S 1.0, which only proposes structures (96 atoms): 40 s on 4 vCPUs (AMD EPYC).", "r²SCAN relaxations of one site, in our DFT code (96 atoms): 178 s on 8 vCPUs (AMD EPYC).", "r²SCAN single points at the full cutoff, on the fine mesh with a search for lower electronic states, and on the coarse mesh, in our DFT code (96 atoms): 70 s on one H100.", "single points in PBEsol, RPBE, optB86b-vdW, in our DFT code (96 atoms): 19 s on one H100."]}